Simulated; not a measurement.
{"formula": "CaMn3O6", "space_group": "P2_1/c", "property": "altermagnetism and spin splitting", "method": {"name": "r²SCAN+U (U = 1.7 eV on Mn)", "program": "dft", "known_error": "Its classing of a given order agreed with a second analysis for all 137 antiferromagnets in our tests, so it is as sure as the calculated order and structure."}, "notes": ["These values belong to the calculated collinear order, which may well not be the real one, and another order would have others.", "The remaining notes are on the crystal's structure and ground state.", "In our tests on oxides, the gap in r²SCAN with a U missed measured ones by 0.5 eV on average, and was about as often too wide as too narrow.", "r²SCAN+U can choose the wrong magnetic order, or give one to a crystal that really has none."], "structure": {"cell": {"a": 8.514, "b": 11.345, "c": 10.715, "beta": 122.59}, "sites": [["Ca", "4e", 0.0531, 0.1665, 0.2457], ["Ca", "4e", 0.4433, 0.1654, 0.2439], ["Mn", "4e", 0.0306, 0.0941, 0.9197], ["Mn", "4e", 0.0416, 0.6164, 0.9413], ["Mn", "4e", 0.294, 0.1057, 0.568], ["Mn", "4e", 0.3082, 0.5954, 0.5846], ["Mn", "4e", 0.3685, 0.6175, 0.9263], ["Mn", "4e", 0.3602, 0.0966, 0.9089], ["O", "4e", 0.0381, 0.0807, 0.4274], ["O", "4e", 0.1024, 0.645, 0.7873], ["O", "4e", 0.0994, 0.692, 0.5266], ["O", "4e", 0.1609, 0.0251, 0.1171], ["O", "4e", 0.1733, 0.5216, 0.3907], ["O", "4e", 0.2101, 0.1686, 0.6912], ["O", "4e", 0.2276, 0.196, 0.9682], ["O", "4e", 0.2992, 0.5827, 0.0645], ["O", "4e", 0.3701, 0.0913, 0.4249], ["O", "4e", 0.4316, 0.7012, 0.538], ["O", "4e", 0.4461, 0.649, 0.7903], ["O", "4e", 0.4991, 0.5101, 0.3695]], "relaxed_in": "r²SCAN+U (U = 1.7 eV on Mn)", "starting_structure": "a measured one from the Crystallography Open Database"}, "values": {"is_altermagnet": false, "largest_spin_moment_within_a_sphere_μB": 3.31, "best_other_order_less_best_altermagnet_meV_per_magnetic_atom": -4.1}, "ground_state": {"method": "r²SCAN+U", "program": "dft", "energy_above_hull_meV_per_atom": 5, "magnetic_order": "antiferromagnetic"}, "notes_on_the_results": {"notes": ["In the calculated order, spins are opposed in all of the Mn4–Mn6 pairs at 2.79 Å and in all of the Mn2–Mn3 pairs at 2.81 Å. An element's sites are numbered as they come in the structure. The real crystal's pattern can be another.", "It isn't an altermagnet, since a translation takes one spin's atoms to the other's, which makes the two spins' bands the same at every k-point. Of the orders that were searched, the best altermagnet lies 4.1 meV per Mn higher. That compares the best order of each sort on the structure and k-points of the search's rougher runs, and so leaves out what each gains by relaxing."]}}